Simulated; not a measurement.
{"material": "amorphous Hf₄₉La₃₃Mg₁₈ oxide", "family": "amorphous high-κ oxides", "design": {"base": "Hf", "second": "Mg", "second_percent": 18, "third": "La", "third_percent": 33, "fourth": null, "fourth_percent": 0, "nitrogen": 0}, "nominal_atomic_percent": {"Hf": 18.46, "La": 12.43, "Mg": 6.78, "O": 62.34}, "method": "One cell of this glass, which learned potentials quenched from the melt and DFT then relaxed. One cell's values scatter about the glass's. Springs kept the hot anions from pairing. So fast a quench leaves more disorder than a real glass has, and the composition may really crystallise or unmix. VASP then calculated the cells in r²SCAN+rVV10 at one k-point, without spin. A cell counts as relaxed if no force is over 0.15 eV/Å. A learned potential proposes how the ions follow a strain or a field, and directions in which it slides are pinned. That can leave one cell's modulus a fifth too high. The moduli are Voigt's averages, an upper bound. Neighbours are counted within 1.32 times the cation's usual distance to its three nearest anions, and their means are over the cations. The mean bond length averages each kind of bond's median. The formation energy is from the elements' crystals and molecules, whose runs had their own cutoff and k-meshes, with no correction. The electrons' responses are plain r²SCAN's. The spectrum is of independent electrons on a finer mesh, with the empty bands raised by HSE06's shift. Tauc's line is fitted where α is 30,000 to 200,000 per cm, and no gap is given where it ends well below the cells' lowest transitions. The index is at 633 nm, from ε∞ in a finite field, with that spectrum's dispersion.", "check_against_measurements": {"summary": "Against measurements on dense films and bulk glasses of oxides and oxynitrides, this method's mean error, and its root-mean-square error in a change, were: density 1% low and 5% (45 cases); Young's modulus 18% low and 21% (29 cases); index 1% high and 3% (34 cases); dielectric constant κ 3% low and 37% (76 cases); Tauc gap 13% low and 23% (31 cases, and 1 with no value). Over amorphous materials of all sorts, they were 1% high and 2% for 50 bond lengths, and 1% high and 13% for 53 coordination numbers. No formation energy or thermal conductivity was compared.", "properties": {"density": {"bar": "met", "least_change_taken_as_resolved": "12%"}, "Young's modulus": {"bar": "missed, with an error in a change of 21% (23% among films), against a bar of 11% and 64% for predicting no change", "least_change_taken_as_resolved": "26%"}, "refractive index": {"bar": "missed, with an error in a change of 4.1% among films, against a bar of 3.5% and 19% for predicting no change", "least_change_taken_as_resolved": "7%"}, "dielectric constant κ": {"bar": "missed, with an error in a change of 37% (45% among films), against a bar of 15% and 90% for predicting no change", "least_change_taken_as_resolved": "57%"}, "Tauc gap": {"bar": "missed, with an error in a change of 23%, against a bar of 9% and 39% for predicting no change", "least_change_taken_as_resolved": "26%"}, "mean bond length": {"bar": "missed, with an error in a change of 2.7% among films, against a bar of 2% and 22% for predicting no change", "least_change_taken_as_resolved": "4%"}, "mean coordination number": {"bar": "missed, with an error in a change of 13% (15% among films), against a bar of 10% and 69% for predicting no change", "least_change_taken_as_resolved": "17%"}}}, "known_limit": "In the comparison with measurements, five of nine films with much La or Zr had a calculated κ of 1.6 to 1.8 times the measured one, though two of LaLuO₃ had a third too little. So a rise in κ that comes from adding either may not be real.", "atoms_in_the_cell": {"Hf": 18, "La": 12, "Mg": 7, "O": 61}, "density_g_per_cm3": 7.469, "youngs_modulus_gpa": 114.1, "mean_coordination": 6.162, "mean_bond_length_angstrom": 2.223, "formation_energy_ev_per_atom": -3.617, "bulk_modulus_gpa": 98.847, "shear_modulus_gpa": 43.629, "failures": [], "structure_from_the_learned_potential": {"cubic_cell_side_angstrom": 11.054, "positions_angstrom": {"Hf": [[2.466, 1.208, 3.151], [7.28, 1.208, 3.237], [10.475, 1.512, 2.188], [2.194, 6.463, 0.271], [6.209, 6.183, 5.931], [8.296, 1.001, 10.269], [0.308, 4.189, 6.11], [7.057, 4.106, 10.224], [4.742, 6.774, 9.174], [6.762, 9.552, 9.129], [1.23, 4.683, 2.81], [3.013, 6.482, 5.796], [10.15, 9.809, 3.879], [7.606, 3.521, 5.076], [0.846, 6.289, 8.445], [1.561, 8.033, 3.298], [3.693, 9.149, 0.059], [5.085, 0.919, 0.553]], "La": [[4.849, 9.09, 3.37], [10.718, 8.827, 6.995], [4.949, 4.897, 2.43], [7.42, 9.916, 5.948], [3.388, 9.71, 7.053], [10.559, 3.683, 10.213], [8.77, 4.585, 2.09], [3.514, 3.415, 9.444], [1.009, 0.425, 10.232], [10.224, 8.04, 0.304], [4.037, 3.0, 5.683], [9.405, 1.598, 7.092]], "Mg": [[6.443, 7.239, 0.741], [9.333, 6.186, 5.406], [6.079, 1.227, 8.141], [1.024, 0.443, 5.713], [8.356, 6.844, 8.612], [7.541, 9.907, 1.433], [7.545, 7.461, 3.464]], "O": [[7.369, 2.54, 9.008], [6.357, 7.967, 5.031], [5.071, 2.839, 0.113], [7.03, 0.847, 1.245], [5.471, 4.932, 9.243], [3.391, 0.04, 10.779], [9.825, 10.672, 5.778], [0.263, 4.404, 8.157], [4.256, 0.681, 2.437], [6.776, 10.341, 3.583], [7.936, 0.166, 8.26], [6.078, 0.347, 9.93], [1.765, 8.422, 10.7], [10.373, 7.581, 8.95], [10.018, 0.668, 0.486], [1.354, 1.197, 1.486], [2.055, 7.602, 7.353], [6.156, 4.045, 6.229], [8.601, 5.274, 9.835], [7.43, 1.48, 5.386], [10.968, 6.344, 6.507], [5.647, 10.363, 7.351], [2.362, 4.629, 6.416], [5.736, 7.077, 2.582], [6.778, 5.161, 0.974], [2.945, 8.637, 2.027], [7.929, 6.201, 6.83], [4.443, 8.876, 9.214], [2.774, 4.875, 1.369], [2.782, 5.845, 9.368], [4.354, 2.128, 7.719], [6.641, 7.486, 9.758], [0.523, 2.248, 6.207], [7.735, 5.484, 4.186], [0.459, 5.882, 10.48], [0.041, 9.044, 2.273], [10.78, 4.807, 4.175], [4.694, 6.852, 7.115], [8.459, 2.965, 0.31], [9.036, 0.058, 2.807], [9.273, 3.803, 6.132], [0.767, 6.577, 1.88], [8.858, 2.601, 3.279], [4.239, 7.033, 0.129], [2.025, 6.183, 4.039], [10.034, 1.544, 9.25], [8.21, 7.932, 1.613], [3.233, 8.328, 4.894], [5.527, 9.492, 0.915], [2.93, 0.606, 5.064], [0.781, 9.131, 4.824], [9.158, 8.154, 4.56], [1.251, 10.529, 7.51], [6.223, 3.002, 3.48], [4.526, 5.461, 4.81], [0.449, 0.604, 3.758], [10.934, 3.571, 1.699], [8.224, 9.915, 10.592], [1.561, 2.5, 9.999], [2.473, 3.166, 3.566], [8.046, 8.693, 7.823]]}}, "structure_relaxed_by_dft": {"cubic_cell_side_angstrom": 11.024, "positions_angstrom": {"Hf": [[2.449, 1.185, 3.15], [7.231, 1.206, 3.221], [10.44, 1.516, 2.162], [2.189, 6.479, 0.302], [6.198, 6.157, 5.929], [8.28, 0.974, 10.246], [0.305, 4.187, 6.078], [7.024, 4.054, 10.221], [4.728, 6.75, 9.153], [6.736, 9.512, 9.091], [1.239, 4.662, 2.801], [3.011, 6.463, 5.798], [10.136, 9.814, 3.876], [7.601, 3.513, 5.023], [0.852, 6.267, 8.431], [1.555, 7.998, 3.322], [3.676, 9.134, 0.041], [5.081, 0.904, 0.538]], "La": [[4.821, 9.063, 3.348], [10.677, 8.801, 6.99], [4.94, 4.882, 2.452], [7.406, 9.886, 5.919], [3.361, 9.713, 7.031], [10.52, 3.67, 10.185], [8.797, 4.664, 2.05], [3.503, 3.407, 9.4], [1.01, 0.414, 10.16], [10.187, 8.039, 0.303], [4.041, 2.984, 5.656], [9.384, 1.613, 7.089]], "Mg": [[6.424, 7.196, 0.73], [9.318, 6.179, 5.376], [6.067, 1.223, 8.096], [1.01, 0.435, 5.712], [8.332, 6.802, 8.602], [7.504, 9.863, 1.438], [7.514, 7.461, 3.466]], "O": [[7.375, 2.521, 8.969], [6.322, 7.947, 5.023], [5.11, 2.837, 0.089], [7.022, 0.837, 1.225], [5.477, 4.919, 9.207], [3.385, 0.059, 10.711], [9.803, 10.667, 5.775], [0.214, 4.406, 8.12], [4.237, 0.645, 2.417], [6.776, 10.282, 3.528], [7.924, 0.143, 8.234], [6.072, 0.342, 9.888], [1.742, 8.435, 10.656], [10.337, 7.557, 8.933], [10.01, 0.605, 0.483], [1.353, 1.184, 1.484], [2.063, 7.592, 7.349], [6.158, 4.038, 6.207], [8.573, 5.264, 9.878], [7.435, 1.464, 5.359], [10.964, 6.348, 6.47], [5.62, 10.331, 7.317], [2.366, 4.621, 6.441], [5.714, 7.078, 2.568], [6.765, 5.134, 0.991], [2.92, 8.528, 1.991], [7.928, 6.167, 6.809], [4.441, 8.855, 9.178], [2.784, 4.889, 1.388], [2.782, 5.836, 9.362], [4.338, 2.106, 7.692], [6.623, 7.462, 9.734], [0.537, 2.252, 6.181], [7.708, 5.47, 4.147], [0.465, 5.872, 10.463], [0.052, 9.022, 2.288], [10.722, 4.827, 4.142], [4.683, 6.837, 7.104], [8.449, 2.919, 0.309], [9.009, 0.095, 2.823], [9.255, 3.791, 6.101], [0.743, 6.552, 1.89], [8.772, 2.651, 3.226], [4.235, 7.031, 0.127], [2.001, 6.14, 4.056], [10.021, 1.524, 9.237], [8.198, 7.874, 1.61], [3.202, 8.296, 4.857], [5.5, 9.503, 0.9], [2.929, 0.568, 5.059], [0.792, 9.149, 4.837], [9.128, 8.158, 4.563], [1.232, 10.535, 7.568], [6.1, 2.95, 3.527], [4.519, 5.45, 4.8], [0.435, 0.623, 3.747], [10.922, 3.556, 1.686], [8.197, 9.861, 10.57], [1.555, 2.52, 9.965], [2.464, 3.149, 3.566], [8.023, 8.65, 7.789]]}}, "run_times": ["melt and quench on the learned potential PET-MAD-S 1.6 (with VASP's single points, to correct its pressure), 6 runs (96 to 98 atoms): 4,701 to 8,147 s each on 4 vCPUs (AMD EPYC, Intel Xeon).", "r²SCAN+rVV10 relaxation in VASP, 6 runs (96 to 98 atoms): 479 to 1,864 s each on 16 vCPUs (AMD EPYC, Intel Xeon).", "r²SCAN response to a field in VASP, 4 runs (96 to 98 atoms): 1,719 to 2,747 s each on 16 vCPUs (AMD EPYC, Intel Xeon).", "r²SCAN+rVV10 force constants in VASP, 4 runs (96 to 98 atoms): 1,015 to 1,604 s each on 16 vCPUs (AMD EPYC).", "r²SCAN+rVV10 elastic constants in VASP, 5 runs (96 to 98 atoms): 1,230 to 3,089 s each on 16 vCPUs (AMD EPYC, Intel Xeon).", "HSE06 levels in VASP, 4 runs (96 to 98 atoms): 264 to 517 s each on 16 vCPUs (AMD EPYC, Intel Xeon).", "r²SCAN optical spectrum in VASP, 4 runs (96 to 98 atoms): 852 to 1,436 s each on 16 vCPUs (AMD EPYC, Intel Xeon).", "r²SCAN+rVV10 elastic constants in VASP, with no result: 1,651 s on 16 vCPUs (AMD EPYC)."]}